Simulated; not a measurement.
{"formula": "V8N", "space_group": "P4_2/mnm", "property": "electric field gradients and quadrupole couplings", "method": {"name": "r²SCAN", "program": "dft", "known_error": "In our tests on 74 crystals, 83 quadrupole couplings of various elements lay typically 10% from the measured ones, and within 25% four times in five, though small ones can be far off."}, "notes": ["The gradients are for atoms at rest. Vzz is the tensor's principal value of largest size. A coupling is the size of eQVzz/h, for the isotope's tabulated quadrupole moment Q (Stone, IAEA, INDC(NDS)-0833, 2021). A site's number counts its element's sites in the structure's order."], "caution": "Some of these results are doubtful; see the notes after them.", "structure": {"cell": {"a": 8.679, "c": 2.959}, "sites": [["V", "4f", 0.1569, 0.1569, 0], ["V", "4f", 0.3876, 0.3876, 0], ["V", "8i", 0.1148, 0.6269, 0], ["N", "2a", 0, 0, 0]], "relaxed_in": "r²SCAN", "starting_structure": "a calculated one from the Materials Project"}, "values": {"sites": {"V1": {"Vzz_1e21_V_per_m2": -5.35, "asymmetry": 0.36, "Vzz_axis": "at right angles to c (towards a neighbouring N)", "isotope": "51V", "quadrupole_coupling_size_MHz": 6.73, "highest_NQR_line_MHz": 1.42}, "V2": {"Vzz_1e21_V_per_m2": -2.37, "asymmetry": 0.29, "Vzz_axis": "at right angles to c", "isotope": "51V", "quadrupole_coupling_size_MHz": 2.98, "highest_NQR_line_MHz": 0.634}, "V3": {"Vzz_1e21_V_per_m2": 2.98, "asymmetry": 0.03, "Vzz_axis": "at right angles to c", "isotope": "51V", "quadrupole_coupling_size_MHz": 3.75, "highest_NQR_line_MHz": 0.803}, "N": {"Vzz_1e21_V_per_m2": -1.88, "asymmetry": 0.24, "isotope": "14N", "quadrupole_coupling_size_MHz": 0.93, "highest_NQR_line_MHz": 0.754}}}, "ground_state": {"method": "r²SCAN", "program": "dft", "energy_above_hull_meV_per_atom": 0, "magnetic_order": "none"}, "notes_on_the_results": {"notes": ["By Löwdin's projections, V1's d orbitals hold 3.98 electrons, and dxy + dx²−y² − (dxz + dyz)/2 − dz² is +0.12, with z along the axis of Vzz; V2's d orbitals hold 3.92 electrons, and dxy + dx²−y² − (dxz + dyz)/2 − dz² is +0.02, with z along the axis of Vzz; V3's d orbitals hold 4.02 electrons, and dxy + dx²−y² − (dxz + dyz)/2 − dz² is +0.04, with z along the axis of Vzz. These counts move charge from anions to cations, so they compare only between sites with like neighbours, and to about 0.03 electron. A positive imbalance makes Vzz more positive, but uneven p orbitals, which aren't counted, often outweigh it.", "At N, a coarser mesh of k-points may change the gradient by up to a quarter, or by 0.04 × 10²¹ V/m² where it is small."]}, "run_times": {"this_property": ["r²SCAN single point with electric field gradients (18 atoms, 832 k-points): 16 s on 16 vCPUs (AMD EPYC).", "r²SCAN single point with electric field gradients (18 atoms, 384 k-points): 35 s on 4 vCPUs (AMD EPYC).", "r²SCAN single point (18 atoms, 384 k-points): 51 s on 4 vCPUs (AMD EPYC).", "Together these used 10 vCPU-minutes."]}}